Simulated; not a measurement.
{"formula": "Ba4SrIn6", "space_group": "P-6m2", "property": "Bader charges", "method": {"name": "r²SCAN, with Bader's analysis of the density", "program": "our DFT code", "known_error": "In our tests on over 100 crystals, our DFT code's and VASP's mean charges of an element differed by 0.01 e in the median, and by about 0.3 e at most, in perchlorates, where our DFT code's match a calculation with all the electrons."}, "notes": ["Sites are numbered by element in the order of the structure's list, and are given only where an element's atoms differ by 0.05 e or more.", "A Bader charge is not an oxidation state: in a salt it's usually smaller, and in an alloy it also counts how the atoms share the space.", "Our own script averages the atoms' charges, and gives any maximum of the density on a bond between two like atoms of a non-metal or metalloid to those atoms."], "caution": "Some of these results are doubtful; see the notes after them.", "structure": {"cell": {"a": 6.348, "c": 11.373}, "sites": [["Ba", "2g", 0, 0, 0.3242], ["Ba", "2h", "1/3", "2/3", 0.1963], ["Sr", "1e", "2/3", "1/3", 0], ["In", "1a", 0, 0, 0], ["In", "2i", "2/3", "1/3", 0.2972], ["In", "3k", 0.4915, 0.5085, 0.5]], "relaxed_in": "r²SCAN", "starting_structure": "a calculated one from the Open Quantum Materials Database"}, "values": {"mean_charges_e": null}, "ground_state": {"method": "r²SCAN", "program": "our DFT code", "energy_above_hull_meV_per_atom": 45, "magnetic_order": "antiferromagnetic"}, "notes_on_the_results": {"notes": ["A run for this analysis departs from the ground state's: a moment differs by 0.19 μB. So one of the two isn't converged, or they are in different states. For that reason its figures, which follow, don't count as the crystal's values.", "Bader charges, in e, as each element's mean: Ba +1.09, Sr +1.28 and In −0.94.", "Where an element's atoms differ, their charges by site are: In1 −2.05, In2 −0.98 and In3 −0.55.", "The atoms' regions have mean volumes, in Å³, of: Ba 32.7, Sr 25.2 and In 40.2.", "The remaining notes are on the crystal's structure and ground state.", "Only some starts reach its moments, and DFT often gives such a metal moments that the real one lacks, so this one's may not be real."]}, "run_times": {"this_property": ["Our DFT code, r²SCAN single point with Bader charges, 2 runs (22 atoms, 192 k-points, spin-polarised): 1.9 to 2.0 min each on 16 vCPUs (AMD EPYC)."]}}